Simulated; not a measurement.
{"formula": "KMo2O2Cl6", "space_group": "C2/m", "property": "relaxed structure and formation energy", "method": {"name": "r²SCAN+U+rVV10 (U = 2.7 eV on Mo)", "program": "dft", "known_error": "On oxides and halides with a U in our tests, it missed measured formation enthalpies by 0.03 eV per atom and volumes by 2% on average. Its competing phases and elements may have used any of our builds. Put on one zero, their energies agreed within 0.13 meV per atom in nine of ten, but about one magnetic run in fifty ended in another state."}, "notes": ["A learned potential took the relaxation's first steps, and DFT finished it. No distortion of lower symmetry was looked for, except any that an order of spins or orbitals brings, so the crystal may be unstable against one.", "The hull is built from a list of measured and predicted phases of these elements, in the same method. Most of those were relaxed by a learned potential and then loosely by DFT, which in a few left the potential's cell as it was.", "The energies of the metals with a U, and of O₂, F₂ and Cl₂, each have a shift that is fitted to measured formation enthalpies.", "The states at the Fermi level are averaged over about 0.1 eV.", "A label such as Cl1 counts that element's sites, in the structure's order.", "The formation energy is relative to bcc K, Mo's fitted energy, O₂'s fitted energy and Cl₂'s fitted energy.", "Our list of phases has no other structure of this formula, so none was compared.", "r²SCAN+U+rVV10 can choose the wrong magnetic order, or give one to a crystal that really has none."], "caution": "Some of these results are doubtful; see the notes after them.", "structure": {"cell": {"a": 12.244, "b": 3.767, "c": 10.892, "beta": 107.68}, "sites": [["K", "2a", 0, 0, 0], ["Mo", "4i", 0.4966, 0, 0.3293], ["O", "4i", 0.0037, 0, 0.6666], ["Cl", "4i", 0.357, 0, 0.4546], ["Cl", "4i", 0.3515, 0, 0.1272], ["Cl", "4i", 0.3592, 0, 0.7741]], "relaxed_in": "r²SCAN+U+rVV10 (U = 2.7 eV on Mo)", "before_relaxation": {"source": "a calculated one from the Open Quantum Materials Database", "space_group": "C2/m", "cell": {"a": 13.059, "b": 3.799, "c": 10.509, "beta": 107.35}, "sites": [["K", "2a", 0, 0, 0], ["Mo", "4i", 0.4964, 0, 0.3609], ["O", "4i", 0.0034, 0, 0.6371], ["Cl", "4i", 0.3457, 0, 0.4479], ["Cl", "4i", 0.3628, 0, 0.1461], ["Cl", "4i", 0.3756, 0, 0.7636]]}}, "values": {"formation_energy_eV_per_atom": -1.537, "energy_above_hull_meV_per_atom": 23, "band_gap_eV": 0.0, "states_at_fermi_level_per_eV_per_atom": 0.2, "unenhanced_sommerfeld_coefficient_mJ_per_K2_per_mol_of_atoms": 0.47, "density_g_per_cm3": 3.3, "volume_Å3_per_atom": 21.75, "magnetic_order": "antiferromagnetic", "kind_of_order_is_decided_in_this_method": false, "net_moment_μB_per_formula_unit": 0.0, "dimensions_of_bonding": 2, "is_polar": false, "nearest_neighbours_Å": {"Mo–O": 1.88, "Mo–Cl": 2.36, "K–Cl": 3.16}, "neighbours": {"K": "8 Cl (4 at 3.16 and 4 at 3.21 Å) [KCl₈ cube]", "Mo": "2 O at 1.88 Å (177° apart) and 4 Cl (1 at 2.36, 1 at 2.37 and 2 at 2.49 Å) [MoO₂Cl₄ octahedron, angles 84 to 94°]", "O": "2 Mo at 1.88 Å (177° apart)", "Cl1": "2 Mo at 2.49 Å (96° apart)", "Cl2": "1 Mo at 2.37 Å and 2 K at 3.21 Å", "Cl3": "1 Mo at 2.36 Å and 2 K at 3.16 Å"}, "shortest_distances_of_other_pairs_Å": {"Mo–Mo": 3.69, "K–K": 3.77}, "lowest_mixture_of_other_formulas": [{"formula": "KMoOCl4", "space_group": "P2_1/c", "share_of_atoms": 0.636, "formation_energy_eV_per_atom": -1.595, "structure_is_from": "the Materials Project"}, {"formula": "MoCl3", "space_group": "C2/m", "share_of_atoms": 0.242, "formation_energy_eV_per_atom": -1.308, "structure_is_from": "the Materials Project"}, {"formula": "MoO3", "space_group": "P2_1/c", "share_of_atoms": 0.121, "formation_energy_eV_per_atom": -1.882, "structure_is_from": "the Materials Project"}], "energy_above_that_mixture_meV_per_atom": 23}, "notes_on_the_results": {"notes": ["Through its 2 O and 4 Cl, Mo shares an edge with 1 Mo, and corners with 2 Mo (Mo–O–Mo 177°). That count leaves out K.", "The strongest bonds, judged by their lengths, form layers, and the shortest contact between those is Cl–Cl at 3.57 Å.", "The MoO₃ in the mixture lies 24 meV per atom below a measured form, which is in space group Pnma (COD 9014987).", "The magnetic order is undecided, since the lowest states are too close to rank with confidence.", "Occupations of the d shells' natural orbitals, out of 1 for each spin, with U = 2.7 eV on Mo: Mo, majority 0.99, 0.59, 0.55, 0.42, 0.40 and minority 0.38, 0.36, 0.22 × 2, 0.15.", "The electrons with a U may settle in several states, and this is the lowest that a search found in this cell.", "Its Fermi level lies about 0.6 eV above a gap of about 0.4 eV, with 2 electrons between them for every 22 atoms.", "A U works against bonds between atoms of Mo or W, and favours moments in their place. In our tests the U stretched the Mo–Mo pairs of four halides 0.6 to 0.7 Å beyond their measured lengths, which r²SCAN alone missed by 0.2 to 0.3. It stretched two other crystals' by 0.2, and left several as they were. In this crystal, atoms of Mo or W have moments, and their polyhedra share edges or faces. Not all such neighbours really bond. But if these do, their moments, their couplings and the gap may be false, and a form with shorter bonds may be more stable. An oxide may also seem much more stable than it is: of 36 with such moments, the U lowered the energy above the hull in 28, and by over 100 meV per atom in 11.", "The crystal comes out as a metal with its U, which suits insulators: a U favours moments, and an order of charges or orbitals that would open a gap can be missed."]}, "run_times": {"relaxation_and_ground_state": ["The learned potential PET-MAD, first guess at the structure, which DFT may not use (11 atoms): 10 s on 4 vCPUs (Intel Xeon).", "r²SCAN+U+rVV10 single point, 5 runs: from 12 s (11 atoms, 120 k-points, light settings) to 95 s (22 atoms, 15 k-points, spin-polarised, light settings) on 4 vCPUs (Intel Xeon), summing to 3.9 min.", "r²SCAN+U+rVV10 single point, 16 runs (spin-polarised, light settings): from 21 s (11 atoms, 120 k-points) to 3.7 min (44 atoms, 36 k-points) on 16 vCPUs (Intel Xeon), summing to 22 min.", "r²SCAN+U+rVV10 search for the lowest filling of the orbitals, 2 runs (spin-polarised, light settings): 9.0 min (22 atoms, 12 k-points) and 9.6 min (11 atoms, 15 k-points) on 4 vCPUs (Intel Xeon).", "r²SCAN+U+rVV10 relaxation, 5 runs (spin-polarised): from 66 s (11 atoms, 180 k-points, 9 steps) to 4.1 min (22 atoms, 256 k-points, 4 steps) on 16 vCPUs (Intel Xeon), summing to 10 min.", "r²SCAN+U+rVV10 single point with band energies (22 atoms, 256 k-points, bands at 155 k-points, spin-polarised): 2.1 min on 16 vCPUs (Intel Xeon).", "Together these used 11 vCPU-hours."]}}